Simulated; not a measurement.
{"formula": "BeSnAs2", "space_group": "I-42d", "property": "second-order optical susceptibility", "method": {"name": "r²SCAN perturbation theory to third order, for the electrons at low frequency with the ions held", "program": "The DFT code, with our own scripts for the figures over directions", "known_error": "In our tests on CdTe, ZnGeP₂, GaAs and ZnO, whose gaps in r²SCAN are under 1.5 eV, the largest entries were 1.2, 1.2, 1.35 and 3.2 times those measured with infrared light (ZnO's by Zu et al., arXiv:2304.14532), and a smaller entry was far rougher."}, "notes": ["The response has local fields but no excitons, and keeps r²SCAN's own gap, which is about 1.0 eV on its k-mesh, though a mesh can miss the band edges.", "d is half of χ⁽²⁾, in Voigt's notation with x, y and z along a, b and c. Symmetry, and Kleinman's at low frequency, gives the entries that aren't listed, and all change sign in the inverted crystal.", "A powder's d is Kurtz and Perry's root mean square over orientations, which ignores phase matching. The largest d is a size, without its sign.", "Miller's ratio is the powder's d over the cube of the mean linear susceptibility.", "A direction in square brackets is a lattice vector's.", "The values leave out spin–orbit coupling.", "The remaining notes are on the crystal's structure and ground state.", "With spin–orbit coupling a gap in r²SCAN is usually too narrow, so it needn't be nearer the real one than the gap without."], "caution": "Some of these results are doubtful; see the notes after them.", "values": {"powder_d_pm_per_V": 38.8, "largest_d_with_pump_and_harmonic_polarised_alike_pm_per_V": 53.0, "light_polarised_for_that_d": "along [221]", "d_pm_per_V": {"d14": 45.9}, "refractive_indices_for_light_polarised": {"across c": 3.425, "along c": 3.31}, "miller_ratio_pm_per_V": 0.034}, "structure": {"cell": {"a": 5.613, "c": 11.293}, "sites": [["Be", "4a", 0, 0, 0], ["Sn", "4b", 0, 0, 0.5], ["As", "8d", 0.1974, 0.25, 0.125]], "relaxed_in": "r²SCAN", "starting_structure": "a calculated one from the Materials Project"}, "ground_state": {"method": "r²SCAN", "program": "dft", "energy_above_hull_meV_per_atom": 0, "magnetic_order": "none"}, "notes_on_the_results": {"notes": ["The k-points, the basis and the real-space grids leave an error of up to about 7% of the largest entry of χ⁽²⁾. That is the program's own bound, whose part from the k-points was 2 to 25 times the true error in our tests.", "The remaining notes are on the crystal's structure and ground state.", "At its size, the gap in r²SCAN is typically 20 to 40% too narrow, by our tests, and can be under half the real one."]}, "run_times": {"this_property": ["r²SCAN DFPT Raman tensors and χ⁽²⁾ with their ground state, 2 runs (8 atoms): 54 min (4×4×4 k-mesh, 640-point k-mesh for the field's response in a reduced basis) and 95 min (6×6×6 k-mesh, 1,200-point k-mesh for the field's response in a reduced basis) on 16 vCPUs (Intel Xeon)."]}}